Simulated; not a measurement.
{"formula": "ZnMn4F10", "space_group": "R-3m", "property": "altermagnetism and spin splitting", "method": {"name": "r²SCAN+U (U = 1.7 eV on Mn)", "program": "dft", "known_error": "Its classing of a given order agreed with a second analysis for all 137 antiferromagnets in our tests, so it is as sure as the calculated order and structure."}, "notes": ["These values belong to the calculated collinear order, which may well not be the real one, and another order would have others.", "The remaining notes are on the crystal's structure and ground state.", "In our tests on five chlorides and bromides, the gap in r²SCAN with a U was up to 1.5 eV too narrow. We have tested no fluoride, whose gap may be several eV too narrow.", "r²SCAN+U can choose the wrong magnetic order, or give one to a crystal that really has none."], "caution": "The crystal's structure or ground state is in some doubt; see the notes after the results.", "values": {"is_altermagnet": false, "largest_spin_moment_within_a_sphere_μB": 4.39}, "structure": {"cell": {"a": 3.644, "c": 44.204}, "sites": [["Zn", "3a", 0, 0, 0], ["Mn", "6c", 0, 0, 0.2006], ["Mn", "6c", 0, 0, 0.398], ["F", "6c", 0, 0, 0.0475], ["F", "6c", 0, 0, 0.1497], ["F", "6c", 0, 0, 0.2516], ["F", "6c", 0, 0, 0.3484], ["F", "6c", 0, 0, 0.449]], "relaxed_in": "r²SCAN+U (U = 1.7 eV on Mn)", "starting_structure": "a calculated one from the Alexandria database"}, "ground_state": {"method": "r²SCAN+U", "program": "dft", "energy_above_hull_meV_per_atom": 50, "magnetic_order": "antiferromagnetic"}, "notes_on_the_results": {"notes": ["In the calculated order, spins are opposed in 2/3 of the Mn1–Mn1 pairs at 3.64 Å and in 2/3 of the Mn2–Mn2 pairs at 3.64 Å. An element's sites are numbered as they come in the structure. The real crystal's pattern can be another.", "It isn't an altermagnet, since a translation takes one spin's atoms to the other's, which makes the two spins' bands the same at every k-point. None of the orders that were searched is one.", "The remaining notes are on the crystal's structure and ground state.", "In rougher runs, whose k-points may differ, another magnetic order lies only 2.5 meV per Mn above the one that is given, and has a gap in r²SCAN+U that is about 0.4 eV narrower."]}}